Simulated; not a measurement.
{"formula": "AgInCr4S8", "space_group": "F-43m", "property": "relaxed structure and formation energy", "method": {"name": "r²SCAN", "program": "dft", "known_error": "On compounds other than oxides and halides in our tests, it missed measured formation enthalpies by 0.06 eV per atom and volumes by 1.6% on average. Its competing phases and elements may have used any of our builds. Put on one zero, their energies agreed within 0.13 meV per atom in nine of ten, but about one magnetic run in fifty ended in another state."}, "notes": ["A learned potential took the relaxation's first steps, and DFT finished it. No distortion of lower symmetry was looked for, except any that an order of spins or orbitals brings, so the crystal may be unstable against one.", "The hull is built from a list of measured and predicted phases of these elements, in the same method. Most of those were relaxed by a learned potential and then loosely by DFT, which in a few left the potential's cell as it was.", "In our tests the cohesive energies of 22 transition metals missed by 0.4 eV per atom on average, and a compound carries its elements' errors in proportion.", "A label such as S1 counts that element's sites, in the structure's order.", "Our list of phases has no other structure of this formula, so none was compared.", "The relaxed crystal is itself among the listed phases, one from the Materials Project.", "r²SCAN can choose the wrong magnetic order, or give one to a crystal that really has none."], "caution": "Some of these results are doubtful; see the notes after them.", "structure": {"cell": {"a": 10.245}, "sites": [["Ag", "4a", 0, 0, 0], ["In", "4c", 0.25, 0.25, 0.25], ["Cr", "16e", 0.6291, 0.6291, 0.6291], ["S", "16e", 0.3891, 0.3891, 0.3891], ["S", "16e", 0.8606, 0.8606, 0.8606]], "relaxed_in": "r²SCAN", "before_relaxation": {"source": "a calculated one from the Materials Project", "space_group": "F-43m", "cell": {"a": 10.288}, "sites": [["Ag", "4a", 0, 0, 0], ["In", "4c", 0.25, 0.25, 0.25], ["Cr", "16e", 0.6289, 0.6289, 0.6289], ["S", "16e", 0.3902, 0.3902, 0.3902], ["S", "16e", 0.8596, 0.8596, 0.8596]]}}, "values": {"formation_energy_eV_per_atom": -0.952, "energy_above_hull_meV_per_atom": 0, "cohesive_energy_eV_per_atom": 4.01, "band_gap_eV": 0.72, "gap_is_direct": false, "least_direct_gap_eV": 0.77, "density_g_per_cm3": 4.24, "volume_Å3_per_atom": 19.2, "magnetic_order": "ferromagnetic", "kind_of_order_is_decided_in_this_method": true, "net_moment_μB_per_formula_unit": 12.0, "dimensions_of_bonding": 3, "is_polar": false, "nearest_neighbours_Å": {"Cr–S": 2.38, "Ag–S": 2.47, "In–S": 2.47}, "neighbours": {"Ag": "4 S at 2.47 Å [AgS₄ tetrahedron]", "In": "4 S at 2.47 Å [InS₄ tetrahedron]", "Cr": "6 S (3 at 2.38 and 3 at 2.47 Å) [CrS₆ octahedron, angles 81 to 97°]", "S1": "1 In at 2.47 Å and 3 Cr at 2.47 Å", "S2": "3 Cr at 2.38 Å and 1 Ag at 2.47 Å"}, "shortest_distances_of_other_pairs_Å": {"Cr–Cr": 3.5}, "lowest_mixture_of_other_formulas": [{"formula": "Cr2S3", "space_group": "R-3", "share_of_atoms": 0.571, "formation_energy_eV_per_atom": -1.044, "structure_is_from": "the Materials Project"}, {"formula": "AgCrS2", "space_group": "R-3m", "share_of_atoms": 0.229, "formation_energy_eV_per_atom": -0.744, "structure_is_by_analogy": true}, {"formula": "AgIn5S8", "space_group": "F-43m", "share_of_atoms": 0.2, "formation_energy_eV_per_atom": -0.725, "structure_is_from": "the Materials Project"}], "energy_above_that_mixture_meV_per_atom": -41}, "notes_on_the_results": {"notes": ["Through its 4 S, Ag shares corners with 12 Cr. Through its 4 S, In shares corners with 12 Cr. Through its 6 S, Cr shares edges with 6 Cr, and corners with 3 Ag and 3 In.", "The formation energy is relative to fcc Ag, tetragonal In, antiferromagnetic bcc Cr and orthorhombic S₈.", "The AgCrS₂ in the mixture lies 14 meV per atom below a measured form, which is in space group R3m (COD 1534298).", "The gap depends on the magnetic order: on the k-points of the final runs in r²SCAN, an order with opposed spins at +5.1 meV per Cr has a gap about 0.7 eV wider than the given order's.", "The band gap runs from the top of the valence bands at a point near k = (0.39, 0.39, 0) in the majority spin to the bottom of the conduction bands at Γ in the other. The least direct gap within one spin lies at Γ. Here k is in the reciprocal axes of the conventional cell.", "Without a U, the gap in r²SCAN of a compound with moments on an open d shell can be several times too narrow."]}, "run_times": {"relaxation_and_ground_state": ["The learned potential PET-OMat, first guess at the structure, which DFT may not use (14 atoms): 12 s on 4 vCPUs (AMD EPYC).", "r²SCAN single point, 9 runs: from 11 s (14 atoms, 4×4×4 k-mesh, light settings) to 59 s (28 atoms, 32 k-points, spin-polarised, light settings) on 4 vCPUs (AMD EPYC), summing to 4.3 min.", "r²SCAN single point, 2 runs (28 atoms, spin-polarised): 16 s (32 k-points, light settings) and 25 s (108 k-points) on 16 vCPUs (AMD EPYC).", "r²SCAN relaxation (14 atoms, 4×4×4 k-mesh, spin-polarised, 7 steps): 14 s on 16 vCPUs (AMD EPYC).", "r²SCAN single point with band energies (14 atoms, 6×6×6 k-mesh, bands at 33 k-points, spin-polarised): 13 s on 16 vCPUs (AMD EPYC).", "r²SCAN single point with band energies (14 atoms, 6×6×6 k-mesh, bands at 11 k-points, spin-polarised): 35 s on 4 vCPUs (AMD EPYC).", "Together these used 38 vCPU-minutes."]}}